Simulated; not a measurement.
{"fragment": "CH3CH2CH2C", "formula": "C4H7", "face": "η₂-CuAl(001)", "about": "Part of a network of reactions for the thermal atomic layer deposition of CuAl on itself. The slab was cut from the crystal at rev-vdW-DF2's lattice (a = 12.064, b = 4.085, c = 6.914 Å), and is 11.3 Å thick, with its lowest 70% of atoms held and Al and Cu outermost. That cell is monoclinic, with β = 124.9°. In rev-vdW-DF2 it had the lowest surface energy of 43 endings of 6 low-index faces that aren't polar, each in its smallest cell, at chemical potentials midway between those of the film's equilibria with its two neighbouring solids. In rev-vdW-DF2's tests of this slab with Cl, CO and an adatom, a finer k-mesh than the energies' moved an energy of adsorption by up to 0.02 eV (1.6%), a wider cell (where the site was the same) by 0.01 eV (1.1%), and more held layers by 0.05 eV (3.6%), where the percentages are of those energies' mean size. The film is taken to be this form of the crystal, though it may grow in another, or be amorphous.", "method": "Plane-wave PAW DFT. rev-vdW-DF2 made the structures and vibrations, from starts that learned potentials proposed, and r²SCAN+rVV10, optB88-vdW and RPBE are single points on those structures. optB88-vdW is close kin to rev-vdW-DF2, so their agreement shows little, and RPBE has no dispersion, so it binds large fragments too weakly. A star marks what is adsorbed. Each fragment is alone in its cell on a clean face, where a film that grows is crowded and rough. Energies are electronic, with no zero-point energy unless they say so. The slab is Al60Cu55, with its lowest 80 atoms held, in a cell of 1.23 nm² by 30 Å, with a dipole correction. Its k-mesh is 2×2 shifted for structures and 3×3 shifted for energies, which are extrapolated from a Gaussian smearing of 0.2 eV. Each energy had a search for lower electronic states. rev-vdW-DF2's also tested for a magnet, and the other methods have spin only where it found one. Free molecules and solids were relaxed in rev-vdW-DF2 too, in cells and meshes of their own, and each method has one cutoff for them and the slab. Atoms count as bonded within 1.22 times the sum of their covalent radii plus 0.1 Å, and hollows of different stacking aren't told apart. Wavenumbers are with the slab held still, so by the reduced mass the stretch of a bond to one of its atoms is too low, by up to about half where that atom is much the lighter.", "search": "The learned potential PET-MAD relaxed 112 starts, which were made by docking it at random sites. It then tried 64 changes to the lowest. Another learned potential relaxed 144 more starts. DFT relaxed 5 of the proposed structures.", "known_errors": ["Against 9 binding energies of H, O and small molecules on Ru, Rh and Ir, derived from measurements, the mean absolute error was 0.33 eV (29% of the mean size) in rev-vdW-DF2, 0.49 (43%) in r²SCAN+rVV10, 0.33 (29%) in optB88-vdW and 0.29 (25%) in RPBE. In rev-vdW-DF2, all of them were too strong. RPBE's error is mostly that of NH₃ and two alkanes, which it binds too weakly or not at all. In rev-vdW-DF2, 7 differences between them of over 0.2 eV (0.61 on average) were 25% off, and 100% had the right sign. So rev-vdW-DF2 missed our pass mark (0.2 eV and 25%, with differences under 50% off and 85% right in sign). Trends between faces are barely tested. No measured case had a halogen, a precursor or a large ligand, or was on Mo or a compound.", "A random 75 early fragments were searched again, about three times as hard and from another seed. In rev-vdW-DF2 that found a state over 0.1 eV lower (3% of a mean formation energy) in 6 of them, by at most 0.8 eV. The larger ones among them had had about 50 to 65 starts on PET-MAD, where later ones have 112."], "first_starts_that_became_something_else_on_PET-MAD": {"CH3CH2CHCH*": 2, "CH3CH2CHC* + H*": 1, "CH3CH2CCH* + H*": 1}, "formation_energy_eV": {"reaction": "4 CH4(g) → CH3CH2CH2C* + 4.5 H2(g)", "rev-vdW-DF2": 3.23, "r²SCAN+rVV10": 3.59, "optB88-vdW": 3.13, "RPBE": 4.34, "range": "1.21 eV, 34% of their mean size (0.46 eV without RPBE)", "signs": "agree"}, "in_rev-vdW-DF2": {"bonded": "C to 2 Al and 2 Cu", "bonds_to_the_slab_Å": {"C1–Al(s)": [1.95, 1.96], "C1–Cu(s)": [2.2, 2.21]}, "own_bonds_Å": {"C1–C2": 1.54, "C2–C5": 1.54, "C5–C8": 1.52}, "bader_charge_e": -1.63, "bader_charges_e": {"C1": -1.62, "C2": 0.07, "C5": 0.06, "C8": 0.02}, "work_function_eV": {"clean": 4.09, "with_it": 3.88}, "d_band_centre_of_the_bonded_atoms_when_clean_eV": -3.45, "largest_move_of_a_slab_atom_Å": 0.28, "wavenumbers_cm-1": "44 73 94 134 172 249 320 354 475 590 744 834 858 962 1041 1053 1068 1203 1246 1288 1321 1354 1415 1418 1429 1440 2860 2880 2895 2911 2944 2964 3002", "poses_and_their_eV_above_it_on_the_structures_mesh": [["C to 2 Al and 2 Cu", 0.0], ["C to 2 Al and 2 Cu", 0.02]], "structure_Å": "C1 0.00 0.00 1.06; C2 -0.08 -0.11 2.59; H3 -0.83 0.61 2.98; H4 -0.44 -1.11 2.89; C5 1.25 0.15 3.33; H6 2.02 -0.54 2.93; H7 1.11 -0.11 4.39; C8 1.74 1.59 3.23; H9 2.00 1.87 2.19; H10 2.66 1.74 3.82; H11 0.98 2.30 3.59; Al(s) -0.82 -1.38 -0.07; Cu(s) -1.67 1.00 0.02; Cu(s) 1.68 -0.98 0.03; Al(s) 0.85 1.45 0.06"}, "run_times": ["a search for a fragment's poses with the learned potential PET-MAD (126 atoms): 763 s on 16 vCPUs (AMD EPYC).", "relaxations with a learned potential, and not DFT (126 atoms): 19 s on one shared H100.", "rev-vdW-DF2 relaxation of a slab, 6 runs (115 to 126 atoms): 109 to 404 s each on 16 vCPUs (AMD EPYC, Intel Xeon).", "rev-vdW-DF2 single point on a slab, with a search for lower electronic states, 3 runs (115 to 126 atoms): 36 to 521 s each on 16 vCPUs (AMD EPYC).", "r²SCAN+rVV10 single point on a slab, with a search for lower electronic states, 2 runs (115 to 126 atoms): 228 to 269 s each on 16 vCPUs (AMD EPYC).", "optB88-vdW single point on a slab, with a search for lower electronic states, 2 runs (115 to 126 atoms): 83 to 135 s each on 16 vCPUs (AMD EPYC, Intel Xeon).", "RPBE single point on a slab, with a search for lower electronic states, 2 runs (115 to 126 atoms): 85 to 97 s each on 16 vCPUs (AMD EPYC).", "rev-vdW-DF2 force constants of an adsorbate by finite differences in the DFT code, 2 runs (126 atoms): 864 to 1,856 s each on 16 vCPUs (AMD EPYC, Intel Xeon)."]}